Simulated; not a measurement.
{"material": "amorphous Si₈₄Al₁₆ oxide", "family": "silicate glasses and oxynitrides", "design": {"base": "Si", "second": "Al", "second_percent": 16, "third": null, "third_percent": 0, "fourth": null, "fourth_percent": 0, "nitrogen": 0}, "nominal_atomic_percent": {"Al": 5.48, "O": 65.75, "Si": 28.77}, "method": "One cell of this glass, which learned potentials quenched from the melt and DFT then relaxed. One cell's values scatter about the glass's. Springs kept the hot anions from pairing. So fast a quench leaves more disorder than a real glass has, and the composition may really crystallise or unmix. VASP then calculated the cells in r²SCAN+rVV10 at one k-point, without spin. A cell counts as relaxed if no force is over 0.15 eV/Å. A learned potential proposes how the ions follow a strain or a field, and directions in which it slides are pinned. That can leave one cell's modulus a fifth too high. The moduli are Voigt's averages, an upper bound. Neighbours are counted within 1.32 times the cation's usual distance to its three nearest anions, and their means are over the cations. The mean bond length averages each kind of bond's median. The formation energy is from the elements' crystals and molecules, whose runs had their own cutoff and k-meshes, with no correction. The electrons' responses are plain r²SCAN's. The spectrum is of independent electrons on a finer mesh, with the empty bands raised by HSE06's shift. Tauc's line is fitted where α is 30,000 to 200,000 per cm, and no gap is given where it ends well below the cells' lowest transitions. The index is at 633 nm, from ε∞ in a finite field, with that spectrum's dispersion.", "check_against_measurements": {"summary": "Against measurements on dense films and bulk glasses of oxides and oxynitrides, this method's mean error, and its root-mean-square error in a change, were: density 1% low and 5% (45 cases); Young's modulus 18% low and 21% (29 cases); index 1% high and 3% (34 cases); dielectric constant κ 3% low and 37% (76 cases); Tauc gap 13% low and 23% (31 cases, and 1 with no value). Over amorphous materials of all sorts, they were 1% high and 2% for 50 bond lengths, and 1% high and 13% for 53 coordination numbers. No formation energy or thermal conductivity was compared.", "properties": {"density": {"bar": "met", "least_change_taken_as_resolved": "12%"}, "Young's modulus": {"bar": "missed, with an error in a change of 21% (23% among films), against a bar of 11% and 64% for predicting no change", "least_change_taken_as_resolved": "26%"}, "refractive index": {"bar": "missed, with an error in a change of 4.1% among films, against a bar of 3.5% and 19% for predicting no change", "least_change_taken_as_resolved": "7%"}, "dielectric constant κ": {"bar": "missed, with an error in a change of 37% (45% among films), against a bar of 15% and 90% for predicting no change", "least_change_taken_as_resolved": "45%"}, "Tauc gap": {"bar": "missed, with an error in a change of 23%, against a bar of 9% and 39% for predicting no change", "least_change_taken_as_resolved": "26%"}, "mean bond length": {"bar": "missed, with an error in a change of 2.7% among films, against a bar of 2% and 22% for predicting no change", "least_change_taken_as_resolved": "4%"}, "mean coordination number": {"bar": "missed, with an error in a change of 13% (15% among films), against a bar of 10% and 69% for predicting no change", "least_change_taken_as_resolved": "17%"}}}, "atoms_in_the_cell": {"Al": 6, "O": 67, "Si": 29}, "density_g_per_cm3": 2.211, "youngs_modulus_gpa": 67.528, "mean_coordination": 4.0, "mean_bond_length_angstrom": 1.64, "formation_energy_ev_per_atom": -2.972, "bulk_modulus_gpa": 37.04, "shear_modulus_gpa": 28.227, "failures": [], "structure_from_the_learned_potential": {"cubic_cell_side_angstrom": 11.558, "positions_angstrom": {"Al": [[6.707, 10.874, 8.972], [1.815, 4.998, 11.323], [0.437, 3.987, 9.119], [6.606, 0.866, 0.31], [3.735, 2.349, 4.126], [11.472, 2.631, 11.534]], "O": [[2.233, 4.242, 9.648], [4.569, 3.054, 9.768], [10.494, 1.881, 5.425], [9.436, 2.032, 8.037], [5.295, 10.156, 8.317], [6.316, 4.528, 6.739], [11.364, 2.22, 9.785], [7.656, 10.194, 10.233], [2.652, 4.557, 1.181], [6.491, 7.281, 10.245], [11.182, 5.444, 8.7], [0.804, 8.605, 6.681], [2.887, 0.987, 4.653], [1.806, 6.645, 10.979], [6.967, 4.206, 4.275], [8.906, 4.819, 6.002], [5.854, 9.081, 2.666], [11.33, 0.643, 7.696], [1.54, 11.306, 2.714], [5.115, 4.141, 0.507], [7.226, 4.826, 1.864], [5.73, 11.424, 1.354], [2.692, 10.474, 7.484], [11.244, 6.216, 5.601], [0.315, 3.249, 7.429], [6.543, 6.743, 3.581], [7.79, 2.431, 6.08], [4.003, 10.7, 3.203], [7.88, 8.793, 4.357], [8.375, 0.248, 0.645], [9.258, 6.479, 3.976], [4.495, 6.03, 5.702], [5.521, 8.422, 5.325], [4.769, 5.03, 2.886], [9.185, 1.843, 3.063], [10.438, 4.105, 4.039], [9.887, 2.429, 0.609], [3.803, 4.306, 7.575], [5.329, 7.331, 7.858], [10.11, 7.591, 7.459], [3.915, 2.639, 2.466], [11.295, 7.594, 0.731], [9.875, 0.035, 10.011], [6.665, 2.421, 8.382], [4.38, 3.385, 5.275], [3.248, 8.141, 6.504], [1.663, 9.161, 11.093], [0.267, 4.245, 11.069], [3.981, 9.552, 0.794], [1.07, 1.603, 0.753], [9.778, 9.547, 0.084], [7.062, 2.499, 0.509], [11.293, 7.872, 9.738], [4.444, 5.698, 9.726], [7.661, 0.131, 7.74], [0.265, 2.033, 3.198], [8.924, 6.57, 9.464], [4.291, 0.961, 8.238], [3.387, 10.77, 10.024], [2.127, 10.034, 4.949], [8.584, 7.188, 0.39], [10.396, 8.621, 4.989], [4.029, 8.247, 10.061], [10.679, 0.165, 1.769], [9.583, 8.556, 2.435], [7.442, 4.931, 10.895], [6.047, 0.711, 10.141]], "Si": [[6.394, 8.29, 3.967], [7.826, 1.698, 7.517], [4.742, 4.55, 6.291], [11.001, 2.057, 6.909], [5.074, 7.176, 9.463], [9.279, 8.113, 3.939], [3.788, 4.349, 9.169], [7.858, 6.492, 10.654], [0.746, 7.815, 11.011], [10.406, 6.819, 8.863], [11.078, 7.766, 6.188], [6.357, 5.223, 3.16], [10.001, 5.401, 4.925], [4.698, 7.497, 6.37], [8.937, 10.704, 11.006], [3.26, 9.404, 10.911], [9.468, 1.229, 1.556], [9.791, 8.146, 0.906], [5.342, 1.828, 9.119], [2.21, 9.349, 6.407], [0.584, 0.856, 2.08], [6.737, 4.07, 0.517], [4.9, 10.198, 1.963], [10.451, 2.498, 3.905], [3.884, 10.931, 8.483], [7.505, 4.025, 5.774], [2.633, 11.146, 3.901], [10.508, 1.085, 9.032], [4.062, 4.087, 1.742]]}}, "structure_relaxed_by_dft": {"cubic_cell_side_angstrom": 11.544, "positions_angstrom": {"Al": [[6.699, 10.842, 8.952], [1.804, 4.992, 11.297], [0.425, 3.985, 9.098], [6.598, 0.857, 0.3], [3.723, 2.352, 4.125], [11.453, 2.644, 11.513]], "O": [[2.216, 4.22, 9.631], [4.552, 3.042, 9.771], [10.468, 1.877, 5.414], [9.426, 2.022, 8.025], [5.282, 10.133, 8.3], [6.318, 4.53, 6.748], [11.351, 2.227, 9.772], [7.644, 10.171, 10.219], [2.663, 4.573, 1.161], [6.471, 7.261, 10.253], [11.162, 5.447, 8.684], [0.804, 8.597, 6.685], [2.854, 1.006, 4.651], [1.796, 6.633, 10.918], [6.981, 4.215, 4.277], [8.916, 4.802, 6.02], [5.842, 9.075, 2.672], [11.324, 0.641, 7.682], [1.533, 11.287, 2.707], [5.125, 4.129, 0.506], [7.236, 4.816, 1.858], [5.731, 11.406, 1.351], [2.681, 10.46, 7.487], [11.247, 6.207, 5.599], [0.303, 3.256, 7.41], [6.546, 6.742, 3.566], [7.774, 2.425, 6.072], [4.004, 10.717, 3.208], [7.877, 8.794, 4.355], [8.359, 0.239, 0.639], [9.24, 6.473, 3.997], [4.492, 6.019, 5.699], [5.527, 8.406, 5.332], [4.778, 5.021, 2.877], [9.159, 1.84, 3.051], [10.425, 4.101, 4.031], [9.871, 2.418, 0.594], [3.801, 4.287, 7.567], [5.317, 7.315, 7.863], [10.084, 7.587, 7.434], [3.897, 2.637, 2.465], [11.282, 7.567, 0.715], [9.866, 0.034, 10.006], [6.664, 2.43, 8.391], [4.407, 3.369, 5.263], [3.245, 8.132, 6.502], [1.655, 9.154, 11.082], [0.248, 4.26, 11.052], [3.965, 9.539, 0.81], [1.067, 1.614, 0.744], [9.77, 9.528, 0.085], [7.068, 2.485, 0.502], [11.272, 7.882, 9.709], [4.417, 5.686, 9.724], [7.64, 0.133, 7.734], [0.256, 2.026, 3.19], [8.902, 6.582, 9.445], [4.292, 0.961, 8.222], [3.386, 10.768, 10.022], [2.133, 10.02, 4.945], [8.57, 7.171, 0.394], [10.401, 8.618, 4.977], [4.018, 8.245, 10.056], [10.664, 0.162, 1.752], [9.58, 8.535, 2.433], [7.451, 4.912, 10.869], [6.042, 0.698, 10.127]], "Si": [[6.391, 8.284, 3.967], [7.814, 1.7, 7.512], [4.744, 4.539, 6.287], [10.98, 2.057, 6.895], [5.056, 7.161, 9.465], [9.273, 8.106, 3.939], [3.774, 4.332, 9.161], [7.846, 6.48, 10.641], [0.741, 7.808, 10.981], [10.383, 6.821, 8.841], [11.074, 7.758, 6.177], [6.366, 5.218, 3.155], [9.999, 5.391, 4.931], [4.693, 7.486, 6.371], [8.925, 10.682, 10.994], [3.254, 9.402, 10.908], [9.445, 1.224, 1.547], [9.781, 8.126, 0.904], [5.338, 1.825, 9.117], [2.209, 9.34, 6.404], [0.584, 0.855, 2.068], [6.747, 4.057, 0.513], [4.891, 10.193, 1.97], [10.426, 2.492, 3.893], [3.88, 10.92, 8.475], [7.506, 4.024, 5.78], [2.623, 11.142, 3.9], [10.506, 1.079, 9.025], [4.063, 4.084, 1.734]]}}, "run_times": ["melt and quench on the learned potential PET-MAD-S 1.6 (with VASP's single points, to correct its pressure), 3 runs (97 to 102 atoms): 5,120 to 5,776 s each on 4 vCPUs (AMD EPYC).", "r²SCAN+rVV10 relaxation in VASP, 6 runs (97 to 102 atoms): 259 to 537 s each on 16 vCPUs (AMD EPYC).", "r²SCAN response to a field in VASP, 4 runs (97 to 102 atoms): 745 to 1,587 s each on 16 vCPUs (AMD EPYC, Intel Xeon).", "r²SCAN+rVV10 force constants in VASP, 4 runs (97 to 102 atoms): 397 to 521 s each on 16 vCPUs (AMD EPYC).", "r²SCAN+rVV10 elastic constants in VASP, 6 runs (97 to 102 atoms): 585 to 1,030 s each on 16 vCPUs (AMD EPYC, Intel Xeon).", "HSE06 levels in VASP, 4 runs (97 to 102 atoms): 81 to 176 s each on 16 vCPUs (AMD EPYC, Intel Xeon).", "r²SCAN optical spectrum in VASP, 4 runs (97 to 102 atoms): 371 to 447 s each on 16 vCPUs (AMD EPYC, Intel Xeon).", "melt and quench on the learned potential PET-MAD-S 1.6, 3 runs (102 atoms): 3,906 to 7,763 s each on 4 vCPUs (AMD EPYC, Intel Xeon).", "r²SCAN response to a field in VASP (again, by damped steps, as the Born charges had missed their sum rule), 3 runs (97 to 102 atoms): 1,373 to 1,522 s each on 16 vCPUs (AMD EPYC)."]}